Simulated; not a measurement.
{"formula": "K2CuHgF6", "space_group": "I4/m", "property": "magnetic ground state among collinear orders", "method": {"name": "r²SCAN+U (U = 3 eV on Cu)", "program": "dft", "known_error": "It can choose the wrong order, or give one to a crystal that really has none, and on three antiferromagnets of divalent Cu in our tests, r²SCAN with a U made the strongest coupling 1.3 to 1.9 times the measured one. Its competing phases and elements may have used any of our builds. Put on one zero, their energies agreed within 0.13 meV per atom in nine of ten, but about one magnetic run in fifty ended in another state."}, "notes": ["The moments are spins alone, and a site's is that within a sphere whose radius is about 0.4 of its atom's shortest bond.", "A label such as F2 counts that element's sites, in the structure's order.", "The values with spin–orbit coupling rest on a further run, with no atom moved and the spins started along c. All the others leave it out.", "In our tests on five chlorides and bromides, the gap in r²SCAN with a U was up to 1.5 eV too narrow. We have tested no fluoride, whose gap may be several eV too narrow."], "caution": "Some of these results are doubtful; see the notes after them.", "structure": {"cell": {"a": 5.868, "c": 8.908}, "sites": [["K", "4d", 0, 0.5, 0.25], ["Cu", "2a", 0, 0, 0], ["Hg", "2b", 0, 0, 0.5], ["F", "4e", 0, 0, 0.2577], ["F", "8h", 0.1579, 0.2851, 0]], "relaxed_in": "r²SCAN+U (U = 3 eV on Cu)", "starting_structure": "a calculated one from the Open Quantum Materials Database"}, "values": {"magnetic_order": "antiferromagnetic", "kind_of_order_is_decided_in_this_method": true, "net_moment_μB_per_formula_unit": 0.0, "site_moments_μB": {"Cu": [0.79, -0.79], "F2": [0.04, -0.04]}, "with_spin_orbit": {"sizes_of_spin_moments_μB": {"Cu": 0.79}}, "without_it_on_the_same_k_points": {"sizes_of_spin_moments_μB": {"Cu": 0.79}}, "list_of_orders": [{"order": "the ground state's order (spins opposed in all of the Cu–Cu pairs at 5.87 Å and half at 6.09 Å)", "energy_meV_per_magnetic_atom": -0.8}, {"order": "spins opposed in half of the Cu–Cu pairs at 5.87 Å and half at 6.09 Å", "energy_meV_per_magnetic_atom": -0.1}, {"order": "parallel spins", "energy_meV_per_magnetic_atom": 0}, {"order": "spins opposed in none of the Cu–Cu pairs at 5.87 Å and all at 6.09 Å", "energy_meV_per_magnetic_atom": 1.2}]}, "ground_state": {"method": "r²SCAN+U", "program": "dft", "energy_above_hull_meV_per_atom": 13}, "notes_on_the_results": {"notes": ["By their coarse meshes of k-points, the list's energies can be several meV off.", "Spins are opposed in all of the Cu–Cu pairs at 5.87 Å and in half at 6.09 Å. The spins form alternating (110) layers, 4.1 Å apart.", "This is the lowest state found from five collinear starts. The list's distances and energies, per Cu, are from rougher runs with fewer k-points, on the structure relaxed from parallel spins. With the full k-points, and relaxed only where that promised a gain, this state lies 0.7 meV per Cu below parallel spins. Relaxing this order promised next to no gain, so its structure is the one to which the parallel start relaxed. The list leaves out the state without moments, which lies at +922.", "The electrons with a U may settle in several states, and this is the lowest that a search found in this cell."]}}